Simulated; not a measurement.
{"formula": "Ag2NiRhO4", "space_group": "P2/m", "property": "Bader charges", "method": {"name": "r²SCAN+U (U = 2.4 eV on Ni), with Bader's analysis of the density", "program": "our DFT code", "known_error": "In our tests on over 100 crystals, our DFT code's and VASP's mean charges of an element differed by 0.01 e in the median, and by about 0.3 e at most, in perchlorates, where our DFT code's match a calculation with all the electrons."}, "notes": ["A Bader charge is not an oxidation state: in a salt it's usually smaller, and in an alloy it also counts how the atoms share the space.", "Our own script averages the atoms' charges, and gives any maximum of the density on a bond between two like atoms of a non-metal or metalloid to those atoms.", "Electrons between the atoms, as in an electride, count as an atom's unless the density has a maximum there.", "The remaining notes are on the crystal's structure and ground state.", "r²SCAN+U can choose the wrong magnetic order, or give one to a crystal that really has none."], "caution": "The crystal's structure or ground state is in some doubt; see the notes after the results.", "structure": {"cell": {"a": 5.246, "b": 3.029, "c": 6.435, "beta": 106.02}, "sites": [["Ag", "1a", 0, 0, 0], ["Ag", "1e", 0.5, 0.5, 0], ["Ni", "1f", 0, 0.5, 0.5], ["Rh", "1g", 0.5, 0, 0.5], ["O", "2m", 0.1169, 0, 0.3392], ["O", "2n", 0.3977, 0.5, 0.6661]], "relaxed_in": "r²SCAN+U (U = 2.4 eV on Ni)", "starting_structure": "a guess, made by putting other elements into another crystal's structure, and relaxing or resizing it with learned potentials"}, "values": {"mean_charges_e": {"Ag": 0.53, "Ni": 1.36, "Rh": 1.55, "O": -1.0}, "mean_basin_volumes_Å3": {"Ag": 18.2, "Ni": 8.4, "Rh": 11.0, "O": 10.6}}, "ground_state": {"method": "r²SCAN+U", "program": "our DFT code", "energy_above_hull_meV_per_atom": 0, "magnetic_order": "ferrimagnetic"}, "notes_on_the_results": {"notes": ["The remaining notes are on the crystal's structure and ground state.", "The crystal comes out as a metal with its U, which suits insulators: a U favours moments, and an order of charges or orbitals that would open a gap can be missed.", "The ground state leaves out spin–orbit coupling, which is strong on Rh, and can change or remove the moments, and with them the order and any gap."]}, "run_times": {"this_property": ["Our DFT code, r²SCAN+U single point with Bader charges (8 atoms, 1,024 k-points, spin-polarised): 56 s on 16 vCPUs (AMD EPYC)."]}}